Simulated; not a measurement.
{"formula": "ScAsSe", "space_group": "Pnma", "property": "Bader charges", "method": {"name": "r²SCAN, with Bader's analysis of the density", "program": "our DFT code", "known_error": "In our tests on over 100 crystals, our DFT code's and VASP's mean charges of an element differed by 0.01 e in the median, and by about 0.3 e at most, in perchlorates, where our DFT code's match a calculation with all the electrons."}, "notes": ["A Bader charge is not an oxidation state: in a salt it's usually smaller, and in an alloy it also counts how the atoms share the space.", "Our own script averages the atoms' charges, and gives any maximum of the density on a bond between two like atoms of a non-metal or metalloid to those atoms."], "caution": "The crystal's structure or ground state is in some doubt; see the notes after the results.", "structure": {"cell": {"a": 6.941, "b": 3.717, "c": 9.21}, "sites": [["Sc", "4c", 0.2229, 0.25, 0.164], ["As", "4c", 0.1069, 0.25, 0.4592], ["Se", "4c", 0.076, 0.25, 0.8462]], "relaxed_in": "r²SCAN", "starting_structure": "a calculated one from the Alexandria database"}, "values": {"mean_charges_e": {"Sc": 1.71, "As": -0.57, "Se": -1.14}, "mean_basin_volumes_Å3": {"Sc": 10.9, "As": 21.7, "Se": 26.8}}, "ground_state": {"method": "r²SCAN", "program": "our DFT code", "energy_above_hull_meV_per_atom": 87, "magnetic_order": "none"}, "notes_on_the_results": {"notes": ["The remaining notes are on the crystal's structure and ground state.", "Another structure of this formula, one built by analogy in space group P4/nmm, lies 24 meV per atom below the crystal.", "In r²SCAN, a gap as narrow as this crystal's is often half the real one, or less."]}, "run_times": {"this_property": ["Our DFT code, r²SCAN single point with Bader charges (12 atoms, 168 k-points): 25 s on 4 vCPUs (AMD EPYC)."]}}